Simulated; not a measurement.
{"formula": "Rb2PbF6", "space_group": "P-3m1", "property": "band gap", "method": {"name": "HSE06, without phonons or spin–orbit coupling, but for the values that name the coupling", "program": "dft"}, "notes": ["The change that spin–orbit coupling makes to the gap is from HSE06 made self-consistent with it."], "caution": "The crystal's structure or ground state is in some doubt; see the notes after the results.", "structure": {"cell": {"a": 6.173, "c": 4.767}, "sites": [["Rb", "2d", "1/3", "2/3", 0.2922], ["Pb", "1a", 0, 0, 0], ["F", "6i", 0.1641, 0.8359, 0.7667]], "relaxed_in": "r²SCAN", "starting_structure": "a calculated one, made by putting other elements into a structure from the Materials Project or the Crystallography Open Database and relaxing it with the learned potential PET-OMat"}, "values": {"band_gap_eV": 5.65, "gap_type": "indirect, but nearly direct", "valence_top_at": "M", "conduction_bottom_at": "Γ", "least_direct_gap_eV": 5.67, "least_direct_gap_at": "Γ", "band_gap_with_spin_orbit_eV": 5.66, "least_direct_gap_with_spin_orbit_eV": 5.67}, "ground_state": {"method": "r²SCAN", "program": "dft", "energy_above_hull_meV_per_atom": 0, "band_gap_eV": 4.38, "band_gap_with_spin_orbit_eV": 4.39, "magnetic_order": "none"}, "notes_on_the_results": {"notes": ["The remaining notes are on the crystal's structure and ground state.", "Learned potentials relaxed some other structures of this formula and put them higher, and DFT didn't calculate them, so one may still be lower."], "on_the_method": {"known_error": "In our tests on ten ionic halides to which it gave 4 to 6 eV, HSE06 was 1.1 to 2.6 eV narrower than the measured band gap."}}, "run_times": {"this_property": ["HSE06 single point with band energies, 2 runs (9 atoms, 36 k-points): 11 s (bands at 1 k-point) and 12 s (bands at 4 k-points) on 16 vCPUs (Intel Xeon).", "HSE06+SOC single point with band energies (9 atoms, 36 k-points, bands at 1 k-point): 91 s on 16 vCPUs (Intel Xeon).", "Together these used 30 vCPU-minutes."]}}